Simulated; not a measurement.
{"subject": "Si with In on 1.85% of the Si sites (9.2×10²⁰ cm⁻³)", "series": ["Dopants on 1.85% of the Si sites of Si (9.2×10²⁰ cm⁻³)", "In in Si"], "host": {"name": "Si", "space_group": "Fd-3m", "conventional_vectors_ang": {"a": [5.444, 0.0, 0.0], "b": [0.0, 5.444, 0.0], "c": [0.0, 0.0, 5.444]}, "about": "Its lattice was relaxed beforehand in our DFT code, with r²SCAN.", "conduction_edge_at": "0.83 of the way from Γ to X", "valence_edge_at": "Γ"}, "cell": {"about": "One neutral dopant in a periodic cell with the undoped lattice, so the dopants form an ordered array, all of them substitutional, with no pairs, clusters or compensating defects. It doesn't show whether so much can be dissolved, or how much of it would be active in a real sample. In particular, one neutral dopant can't form a negative DX centre by taking another's electron.", "formula": "Si53In", "nearest_dopants_apart_ang": 11.5, "vectors_ang": [[0.0, 8.167, 8.167], [8.167, 0.0, 8.167], [8.167, 8.167, 0.0]]}, "structure": {"method": "r²SCAN in VASP 6.6.1 (our patched build), on a k-mesh of 3×3×3, through Γ, with our own optimiser. PBEsol first relaxed 6 starts with no symmetry in a cell of 64 atoms: the dopant on its site, with its neighbours moved out or in, with a bond broken in either of two ways, and shaken. r²SCAN then relaxed the lowest few there, each with the symmetry that it nearly had, and the best once more with no symmetry and a bond stretched. The lowest, and up to three others that might be lower at this concentration, were then relaxed in this cell. A form with less symmetry is taken only if it's lower by about 0.03 eV. In r²SCAN, a dopant whose valence differs from the replaced atom's began with a moment, and unless one is given lost it, or was lower without it. A hybrid's own relaxation, which wasn't run, might trap a carrier that this leaves free.", "site": "Si site, beside 4 Si", "point_group": "-43m", "keeps_the_site's_symmetry": true, "dopant's_move_ang": 0.0, "bonds_ang": ["Si 2.512", "Si 2.512", "Si 2.512", "Si 2.512"], "the_replaced_atom's_bonds_ang": ["Si 2.357", "Si 2.357", "Si 2.357", "Si 2.357"], "atoms_near_the_dopant_ang": ["In 0.000 0.000 0.000", "Si -1.450 1.450 1.450", "Si 1.450 -1.450 1.450", "Si -1.450 -1.450 -1.450", "Si 1.450 1.450 -1.450", "Si 2.736 2.736 -0.004", "Si -2.736 -2.736 -0.004", "Si 2.736 -0.004 2.736", "Si 0.004 -2.736 2.736", "Si -2.736 -0.004 -2.736", "Si 0.004 2.736 -2.736", "Si -0.004 2.736 2.736", "Si -2.736 0.004 2.736", "Si -2.736 2.736 0.004", "Si -0.004 -2.736 -2.736", "Si 2.736 0.004 -2.736", "Si 2.736 -2.736 0.004"]}, "lattice_strain": {"method": "r²SCAN in VASP 6.6.1 (our patched build): the doped cell's stress, less the undoped cell's and corrected for the plane waves' cutoff and the forces left on its atoms, over the host's stiffness. This is the strain that would free the cell, to first order, averaged over the dopant's orientations. It includes the free carriers' own effect. The bands below are at the undoped lattice, and the gap's further change is the undoped host's under this strain, in r²SCAN.", "known_error": "Against measured lattices, for 17 dopants in Si, Ge, diamond, GaAs, GaSb and two oxides, the median error in the strain over the dopants' density was 0.25 Å³, or 9%, with every sign right, which passed our check. In those oxides, Nb's in SrTiO₃ was 1% too large, and Sn's in In₂O₃ 37% too small. It has no layered host.", "mean_linear_strain_percent": 0.365, "linear_strain_over_the_dopants'_density_ang3": 3.98, "gap's_further_change_eV": 0.019}, "bands": {"method": "Each method is a self-consistent run in VASP 6.6.1 (our patched build) on the structure above, with a Gaussian smearing of 0.08 eV and no spin–orbit coupling. Our own script unfolds its orbitals by projecting them on the host's Bloch states. A doped cell's band edge is where most of the weight of the host's edge state has gone, so the dopant's own states may lie in the gap beyond it. Where the dopant splits degenerate states, an edge or valley is the mean of those that fold onto one k-point of the cell. Changes are from the same cell with no dopant, and an edge's own shift is against the mean potential at the cores of the host's atoms beyond the dopant's neighbours. A share on an atom is that of the weight within all the atoms' spheres. Carriers count as free where over half of their orbital (or 35%, if that gives a whole number of them) lies on the host's few states nearest the edge, or nearly all on its nearest dozen, and the edge itself holds some. Two filled orbitals that share one such state evenly count as one. The plane waves reach 330 eV, with the PAW files In_d_GW and Si_GW. The undoped host's Fermi surface for that many carriers comes from fine k-meshes of its primitive cell, in the same method, at 0 K, and gives the rigid bands' values. The unfolded band's shift and slope at 4 pairs of k-points then give the values with the dopant, and those with the same carriers in a uniform background in its place. Those points lie away from the array's Bragg planes, on HSE06's surface for the nearest of 0.5, 1, 2 or 3 carriers in the cell. An ordered array also slows an orbital just by mixing in the host's states that it folds nearby, as a random alloy wouldn't. So the slope is divided by that which the same mixture of up to 14 of the nearest would have in the rigid bands. The Fermi level and the edges keep the array's repulsion between those states, except among nearly level ones, whose mean is taken. The optical mass is ne²/ε₀ωp², with ωp unscreened, so a measured plasma edge lies lower by about √ε∞. It has no enhancement by phonons. None of these functionals has the carriers' dynamical screening, which narrows a real doped crystal's gap, and only the hybrid has part of their exchange. Levels are from the doped cell's valence edge, and their ranges are over the k-points that were run. The dopant's own are the states with over a quarter of their weight on it, within the energies that were looked at. For these levels, an edge that isn't well defined is taken as the undoped cell's, aligned by the potential at the cores, or, in a cell with no free carriers or partly filled band, as its lowest empty level, if that is higher.", "known_error": "The masses missed our check against measured plasma energies: for 10 pairs of host and dopant, HSE06's median error was 32%, and the meta-GGAs' 19 to 34%. In HSE06, Mo in In₂O₃ got no mass, and counts as a miss. P in Ge was within 1%, Sn in In₂O₃ about 10% too light, C in GaAs 45% too heavy, and Nb in SrTiO₃ 65% too light. Two labs' masses for Al in ZnO themselves differ by a factor of 1.8. The rise of the absorption edge, or of the Fermi level over the valence edge, missed our check: for 10 donors in oxides and GaN, HSE06's was always above the measured one, by a median of 0.24 eV, or 82%, and the meta-GGAs' by 0.23 to 0.29 eV. It had the right order in 39 of the 41 pairs of one lab's samples that differ by over 0.05 eV. The gap's narrowing by carriers missed our check: for Si in β-Ga₂O₃ and Zn in GaAs, HSE06 gave only about 12% of that inferred from measurements, and the meta-GGAs about 5%. Which of a dopant's carriers are bound, and its own levels, weren't checked against measurements, and one dopant in a cell can't be a mixture of charge states. Mo on 6.25% of In₂O₃'s In sites has no free electrons here in HSE06, though measured Mo-doped films have 2 to 5×10²⁰ cm⁻³. In our tests on F in ZnO and Al in Si, a cutoff of 620 eV with finer grids moved the meta-GGAs' change of gap, Fermi level and mass by at most 1%. For Al in 54 atoms of Si, a finer k-mesh moved HSE06's by 3%, 1% and under 1%. The array's shape matters. For 147 dopants in two shapes of cell, scaled to one concentration, r²SCAN's change of gap differed by a median of 0.012 eV (28% of it), and for one in ten by over 0.04 eV, or more than its own size. Between two shapes of cell, for 120 donors and acceptors in r²SCAN, the dopant's effect on the Fermi level differed by a median of 0.006 eV (2% of its depth), and for one in ten by over 0.04 eV (9%). Its effect on the mass differed by under 4% of the mass for nine in ten.", "HSE06, a screened hybrid": {"k_mesh": "2×2×2, through Γ", "spin": "It was run without spin.", "outcome": "The dopant mixes so strongly with the host's valence band that its holes are neither clearly free nor clearly bound, so they are given no number, Fermi level or mass.", "undoped_gap_eV": 1.149, "conduction_edge": {"shift_eV": 0.056, "weight_kept_percent": 97, "on_the_dopant_percent": 2.1}, "valence_edge": {"note": "It isn't well defined, since the dopant spreads its weight over levels that lie well apart.", "split_between": [{"shift_eV": -0.46, "weight_percent": 29}, {"shift_eV": 0.36, "weight_percent": 69}]}, "valence_band_at_the_level_that_one_hole_for_each_dopant_would_reach": {"slope_over_the_undoped_band's": 0.97, "at_each_pair_of_k_points": [0.98, 0.96, 0.97, 0.97], "with_only_the_seven_nearest_put_down_to_the_array": 0.97, "with_the_array's_own_slowing": 0.78, "weight_kept_percent": 65, "on_the_dopant_percent": 14.0, "mostly_in_its_shell": "p", "on_the_replaced_atom_when_undoped_percent": 1.9}}, "r²SCAN, a meta-GGA": {"k_mesh": "6×6×6, through Γ", "spin": "It was started with a moment, and lost it.", "outcome": "Each dopant gives 1 free hole to the host's valence band, or 9.2×10²⁰ cm⁻³.", "undoped_gap_eV": 0.779, "gap_change_eV": -0.244, "conduction_edge": {"shift_eV": 0.057, "weight_kept_percent": 97, "on_the_dopant_percent": 2.2}, "valence_edge": {"shift_eV": 0.302, "weight_kept_percent": 71, "on_the_dopant_percent": 13.0, "split_between": [{"shift_eV": -0.467, "weight_percent": 27}, {"shift_eV": 0.302, "weight_percent": 71}]}, "free_holes": {"with_the_dopant": {"fermi_level_below_the_valence_edge_eV": 0.294, "fermi_level_below_the_conduction_edge_eV": 0.829, "optical_mass_in_electron_masses": 0.382, "unscreened_plasma_energy_eV": 1.82}, "undoped_in_a_uniform_background": {"gap_change_eV": 0.019, "fermi_level_below_the_valence_edge_eV": 0.286, "optical_mass_in_electron_masses": 0.367, "unscreened_plasma_energy_eV": 1.86}, "undoped_with_rigid_bands": {"fermi_level_below_the_valence_edge_eV": 0.286, "optical_mass_in_electron_masses": 0.366, "unscreened_plasma_energy_eV": 1.86, "states_at_the_fermi_level_per_eV_cm3": 5.1e+21}, "rigid_bands'_change_with_spin_orbit_coupling": {"fermi_level's_depth_eV": 0.015, "optical_mass_percent": 2}}, "band_at_the_fermi_surface": {"slope_over_the_undoped_band's": 0.96, "at_each_pair_of_k_points": [0.96, 0.95, 0.96, 0.96], "with_only_the_seven_nearest_put_down_to_the_array": 0.95, "with_the_array's_own_slowing": 0.79, "weight_kept_percent": 67, "on_the_dopant_percent": 14.0, "mostly_in_its_shell": "p", "on_the_replaced_atom_when_undoped_percent": 1.9}, "notes": ["The dopant's effect on the Fermi level's depth is uncertain. Against the uniform background it's +0.01 eV by the sampled k-points, but -0.03 eV by the two cells' own k-meshes, of a depth of 0.29 eV.", "The mass with the dopant is rough, and may change much with the cell, since the band keeps only 67% of its weight at the sampled k-points."]}, "TASK, a meta-GGA made for band gaps": {"k_mesh": "6×6×6, through Γ", "spin": "It was started with a moment, and lost it.", "outcome": "Each dopant gives 1 free hole to the host's valence band, or 9.2×10²⁰ cm⁻³.", "undoped_gap_eV": 1.024, "gap_change_eV": -0.254, "conduction_edge": {"shift_eV": 0.061, "weight_kept_percent": 97, "on_the_dopant_percent": 1.7}, "valence_edge": {"shift_eV": 0.315, "weight_kept_percent": 74, "on_the_dopant_percent": 12.0, "split_between": [{"shift_eV": -0.544, "weight_percent": 24}, {"shift_eV": 0.315, "weight_percent": 74}]}, "free_holes": {"with_the_dopant": {"fermi_level_below_the_valence_edge_eV": 0.326, "fermi_level_below_the_conduction_edge_eV": 1.096, "optical_mass_in_electron_masses": 0.35, "unscreened_plasma_energy_eV": 1.9}, "undoped_in_a_uniform_background": {"gap_change_eV": 0.02, "fermi_level_below_the_valence_edge_eV": 0.323, "optical_mass_in_electron_masses": 0.334, "unscreened_plasma_energy_eV": 1.95}, "undoped_with_rigid_bands": {"fermi_level_below_the_valence_edge_eV": 0.323, "optical_mass_in_electron_masses": 0.333, "unscreened_plasma_energy_eV": 1.95, "states_at_the_fermi_level_per_eV_cm3": 4.5e+21}}, "band_at_the_fermi_surface": {"slope_over_the_undoped_band's": 0.95, "at_each_pair_of_k_points": [0.96, 0.95, 0.96, 0.96], "with_only_the_seven_nearest_put_down_to_the_array": 0.95, "with_the_array's_own_slowing": 0.8, "weight_kept_percent": 69, "on_the_dopant_percent": 13.0, "mostly_in_its_shell": "p", "on_the_replaced_atom_when_undoped_percent": 1.9}, "notes": ["The dopant's effect on the Fermi level's depth is uncertain. Against the uniform background it's +0.00 eV by the sampled k-points, but -0.03 eV by the two cells' own k-meshes, of a depth of 0.33 eV.", "The mass with the dopant is rough, and may change much with the cell, since the band keeps only 69% of its weight at the sampled k-points."]}, "LAK, a meta-GGA made for gaps and bonding": {"k_mesh": "6×6×6, through Γ", "spin": "It was started with a moment, and lost it.", "outcome": "The dopant mixes so strongly with the host's valence band that its holes are neither clearly free nor clearly bound, so they are given no number, Fermi level or mass.", "undoped_gap_eV": 1.136, "conduction_edge": {"shift_eV": 0.057, "weight_kept_percent": 97, "on_the_dopant_percent": 1.9}, "valence_edge": {"note": "It isn't well defined, since the dopant spreads its weight over levels that lie well apart.", "split_between": [{"shift_eV": -0.445, "weight_percent": 30}, {"shift_eV": 0.335, "weight_percent": 68}]}, "valence_band_at_the_level_that_one_hole_for_each_dopant_would_reach": {"slope_over_the_undoped_band's": 0.93, "at_each_pair_of_k_points": [0.94, 0.93, 0.94, 0.94], "with_only_the_seven_nearest_put_down_to_the_array": 0.93, "with_the_array's_own_slowing": 0.75, "weight_kept_percent": 62, "on_the_dopant_percent": 15.0, "mostly_in_its_shell": "p", "on_the_replaced_atom_when_undoped_percent": 1.9}, "impurity_bands_in_the_gap": [{"mean_eV": 0.05, "range_eV": [-0.15, 0.33], "filled_percent": 64, "on_the_dopant_percent": 17, "on_its_neighbours_percent": 25, "can_hold_electrons": 2}], "energies_looked_at_eV": [-1.1, 2.5]}, "agreement": "The methods that give one agree on the number of free carriers. At the undoped lattice the gap narrows in r²SCAN and TASK. Against the rigid bands', the optical mass changes by no more than 8% in r²SCAN and TASK."}, "run_times": ["PBEsol relaxation of a doped cell in VASP, 6 runs (64 atoms): 175 to 336 s each on 8 vCPUs (AMD EPYC, Intel Xeon).", "r²SCAN relaxation of a doped cell in VASP, 2 runs (54 to 64 atoms): 369 to 683 s each on 16 vCPUs (AMD EPYC).", "r²SCAN relaxation of a doped cell in VASP (64 atoms): 1,057 s on 32 vCPUs (AMD EPYC).", "r²SCAN relaxation of a doped cell in VASP (54 atoms): 746 s on 8 vCPUs (Intel Xeon).", "r²SCAN bands of the doped cell in VASP (54 atoms): 518 s on 16 vCPUs (AMD EPYC).", "r²SCAN stress of the doped cell in VASP (54 atoms): 1,838 s on 16 vCPUs (AMD EPYC).", "r²SCAN stress of the undoped cell in VASP (54 atoms): 602 s on 16 vCPUs (Intel Xeon).", "r²SCAN bands of the doped cell in VASP (54 atoms): 561 s on 32 vCPUs (AMD EPYC).", "r²SCAN bands of the undoped cell in VASP (54 atoms): 604 s on 16 vCPUs (AMD EPYC).", "r²SCAN bands of the undoped cell with carriers in a uniform background in VASP (54 atoms): 571 s on 16 vCPUs (AMD EPYC).", "TASK bands of the doped cell in VASP (54 atoms): 714 s on 32 vCPUs (AMD EPYC).", "TASK bands of the undoped cell in VASP (54 atoms): 639 s on 16 vCPUs (AMD EPYC).", "TASK bands of the undoped cell with carriers in a uniform background in VASP (54 atoms): 471 s on 16 vCPUs (AMD EPYC).", "LAK bands of the doped cell in VASP (54 atoms): 861 s on 32 vCPUs (AMD EPYC).", "LAK bands of the undoped cell in VASP (54 atoms): 848 s on 16 vCPUs (AMD EPYC).", "LAK bands of the undoped cell with carriers in a uniform background in VASP (54 atoms): 598 s on 16 vCPUs (Intel Xeon).", "HSE06 bands of the doped cell in VASP (54 atoms): 1,812 s on 32 vCPUs (AMD EPYC).", "HSE06 bands of the undoped cell in VASP (54 atoms): 1,006 s on 32 vCPUs (AMD EPYC).", "HSE06 bands of the undoped cell with carriers in a uniform background in VASP (54 atoms): 1,536 s on 32 vCPUs (AMD EPYC)."]}